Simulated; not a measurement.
{"formula": "LiAcTh2N4", "space_group": "Cmcm", "property": "Bader charges", "method": {"name": "r²SCAN, with Bader's analysis of the density", "program": "our DFT code", "known_error": "In our tests on over 100 crystals, our DFT code's and VASP's mean charges of an element differed by 0.01 e in the median, and by about 0.3 e at most, in perchlorates, where our DFT code's match a calculation with all the electrons."}, "notes": ["Sites are numbered by element in the order of the structure's list, and are given only where an element's atoms differ by 0.05 e or more.", "A Bader charge is not an oxidation state: in a salt it's usually smaller, and in an alloy it also counts how the atoms share the space.", "Our own script averages the atoms' charges, and gives any maximum of the density on a bond between two like atoms of a non-metal or metalloid to those atoms.", "The values leave out spin–orbit coupling.", "The remaining notes are on the crystal's structure and ground state.", "With spin–orbit coupling a gap in r²SCAN is usually too narrow, so it needn't be nearer the real one than the gap without."], "values": {"mean_charges_e": {"Li": 0.85, "Ac": 2.0, "Th": 2.35, "N": -1.88}, "charges_of_unlike_sites_e": {"N1": -1.85, "N2": -1.92, "N3": -1.88}, "mean_basin_volumes_Å3": {"Li": 2.9, "Ac": 23.7, "Th": 18.9, "N": 16.9}}, "structure": {"cell": {"a": 3.69, "b": 11.975, "c": 11.966}, "sites": [["Li", "4c", 0, 0.1666, 0.25], ["Ac", "4c", 0, 0.8982, 0.25], ["Th", "8f", 0, 0.3673, 0.5599], ["N", "4a", 0, 0, 0], ["N", "4c", 0, 0.5548, 0.25], ["N", "8f", 0, 0.2594, 0.1117]], "relaxed_in": "r²SCAN", "starting_structure": "a calculated one from the Alexandria database"}, "ground_state": {"method": "r²SCAN", "program": "our DFT code", "energy_above_hull_meV_per_atom": 0, "magnetic_order": "none"}, "notes_on_the_results": {"notes": ["The remaining notes are on the crystal's structure and ground state.", "At its size, the gap in r²SCAN is typically 20 to 40% too narrow, by our tests, and can be under half the real one."]}, "run_times": {"this_property": ["Our DFT code, r²SCAN single point with Bader charges (16 atoms, 180 k-points): 60 s on 4 vCPUs (Intel Xeon)."]}}